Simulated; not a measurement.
{"formula": "V5ZnAl4", "space_group": "P4/mmm", "property": "altermagnetism and spin splitting", "method": {"name": "r²SCAN", "program": "dft", "known_error": "Its classing of a given order agreed with a second analysis for all 137 antiferromagnets in our tests, so it is as sure as the calculated order and structure."}, "notes": ["In the calculated order, spins are opposed in all of the V1–V1 pairs at 2.67 Å and in all of the V2–V2 pairs at 2.67 Å. An element's sites are numbered as they come in the structure. The real crystal's pattern can be another.", "The remaining notes are on the crystal's structure and ground state.", "r²SCAN can give a metal moments that are too large, or that the real one lacks, and can choose the wrong order.", "r²SCAN's large moments on V made several metals' volumes over 5% too large in our tests."], "structure": {"cell": {"a": 2.665, "c": 20.217}, "sites": [["V", "1a", 0, 0, 0], ["V", "2g", 0, 0, 0.2031], ["V", "2g", 0, 0, 0.4002], ["Zn", "1d", 0.5, 0.5, 0.5], ["Al", "2h", 0.5, 0.5, 0.1012], ["Al", "2h", 0.5, 0.5, 0.3013]], "relaxed_in": "r²SCAN", "starting_structure": "a calculated one from the Alexandria database"}, "values": {"is_altermagnet": false, "largest_spin_moment_within_a_sphere_μB": 1.66}, "ground_state": {"method": "r²SCAN", "program": "dft", "energy_above_hull_meV_per_atom": 38, "magnetic_order": "antiferromagnetic"}, "notes_on_the_results": {"notes": ["It isn't an altermagnet, since a translation takes one spin's atoms to the other's, which makes the two spins' bands the same at every k-point. None of the orders that were searched is one."]}}